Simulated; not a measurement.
{"formula": "MnVF5·2H2O", "space_group": "Imma", "property": "a calculation that gave no result", "of": {"calculation": "magnetocrystalline anisotropy", "settings": {"functional": "r2SCAN", "self-consistent": false}}, "method": {"name": "magnetocrystalline anisotropy, for the crystal as relaxed in r²SCAN+U (U = 1.7 eV on Mn and 1 eV on V)", "program": "dft"}, "notes": ["The remaining notes are on the crystal's structure and ground state.", "In our tests on five chlorides and bromides, the gap in r²SCAN with a U was up to 1.5 eV too narrow. We have tested no fluoride, whose gap may be several eV too narrow.", "r²SCAN+U can choose the wrong magnetic order, or give one to a crystal that really has none."], "caution": "The crystal's structure or ground state is in some doubt; see the notes after the results.", "structure": {"cell": {"a": 7.666, "b": 10.916, "c": 6.574}, "sites": [["Mn", "4a", 0, 0, 0], ["V", "4c", 0.25, 0.25, 0.25], ["O", "8h", 0, 0.0695, 0.6946], ["H", "16j", 0.1011, 0.0917, 0.6135], ["F", "4e", 0, 0.25, 0.3292], ["F", "16j", 0.2103, 0.1248, 0.0497]], "relaxed_in": "r²SCAN+U (U = 1.7 eV on Mn and 1 eV on V)", "starting_structure": "a calculated one from the Materials Project"}, "ground_state": {"method": "r²SCAN+U", "program": "dft", "energy_above_hull_meV_per_atom": 0, "magnetic_order": "antiferromagnetic", "kind_of_order_is_decided_in_this_method": false}, "notes_on_the_results": {"notes": ["The anisotropy is not settled, since the spins' response to spin–orbit coupling comes out unstable. An unstable response may be the method's fault, or the calculated collinear order may be no minimum.", "The remaining notes are on the crystal's structure and ground state.", "The magnetic order is undecided, since the lowest states are too close to rank with confidence.", "The gap depends on the order: in r²SCAN+U and on the same k-points, another state, with a net moment of 5.0 μB per formula unit, has a gap that is 0.05 eV narrower."]}, "run_times": {"this_calculation": ["r²SCAN single point with force-theorem magnetic anisotropy, stopped by an error, 3 runs (26 atoms, 45 k-points, spin-polarised): 67 s to 2.0 min each on 16 vCPUs (AMD EPYC), summing to 4.3 min."]}}